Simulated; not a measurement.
{"material": "Ir(111) on MoO₂(100) (tugarinovite structure)", "family": "metal films on ceramics with which they would react", "design": {"metal": "Ir(111)", "substrate": "MoO2(100)"}, "interface": "Ir(111) on MoO₂(100) (tugarinovite structure)", "metal_structure": "fcc", "model": "A clean film on a clean face, at 0 K. It is strained to a common cell with at least six of its atoms to a layer, and never to a smaller one or a multiple of that, even where the two lattices match, so it usually meets the face at many different sites. The work of adhesion is the work to part them, or twice the metal's surface energy if that is less. The contact angle follows from it by the Young–Dupré equation.", "method": "r²SCAN+rVV10 with PAW at 450 eV, in the DFT code. The learned potential PET-MAD searched for the face's reconstruction and the film's placing, and DFT relaxed the lowest that it found, with the ceramic's lower half held and the film's outer layers rigid. There is no dipole correction. Each material's crystal and surface energy, and an insulator's band edges, were calculated once beforehand, and aren't among this design's timed runs.", "check_against_measurements": {"summary": "This method failed its check. On 45 pairs that would react, changes in the work of adhesion were 1.3 J/m² from those of liquid drops, mostly read at second hand, where 0.45 was allowed and predicting none gives 0.94. Under half of the large changes had the right sign. The drops' works were divided by 0.78, for temperature. A real drop lies on the products of its reaction, while this film lies on the unreacted crystal. The angle was not scored, and the height and any barrier are unchecked.", "properties": {}}, "known_limit": "There is no Hubbard U, and no spin unless the metal is a magnet, so the oxide's metal ions at the cut face may be poorly described.", "work_of_adhesion_J_per_m2": 1.88, "work_to_part_J_per_m2": 1.88, "work_to_part_before_sides_relax_J_per_m2": 2.54, "work_to_part_by_PET_MAD_J_per_m2": 1.23, "given_back_as_sides_relax_J_per_m2": {"film": 0.08, "ceramic": 0.59}, "contact_angle_degrees": 111, "metal_surface_energy_J_per_m2": 2.91, "ceramic_surface_energy_mean_of_both_faces_J_per_m2": 1.7, "first_layer_above_highest_ceramic_atom_angstrom": 1.95, "first_layer_to_nearest_ceramic_atom": {"Ir–O": {"least_angstrom": 2.04, "mean_angstrom": 2.59, "film_atoms": 13, "film_atoms_near_the_least": 6, "near_means_within_angstrom": 0.35}, "Ir–Mo": {"least_angstrom": 2.6, "mean_angstrom": 3.0, "film_atoms": 13, "film_atoms_near_the_least": 8, "near_means_within_angstrom": 0.35}}, "in_the_top_angstrom_of_a_cell_of_the_bare_face": "2 O and 2 Mo", "area_angstrom2": 82.1, "film_principal_strains": [0.0435, -0.0496], "angle_as_laid_between_film_shortest_in_plane_bond_and_face_shortest_repeat_degrees": 9.4, "k_mesh": [4, 3, 1], "crystals": ["MoO₂ is indexed in P21/c, with a = 5.522 Å, b = 4.864 Å, c = 5.625 Å, β = 120.2°, as DFT relaxed it. It started from the Materials Project's entry mp-559140, which PET-MAD relaxed first."], "structure_relaxed_by_PET_MAD": {"cell_angstrom": [[4.864, 5.625, 0.0], [-9.727, 5.625, 0.0], [0.0, 0.0, 27.962]], "elements": ["O", "O", "O", "O", "O", "O", "Mo", "Mo", "Mo", "Mo", "Mo", "Mo", "O", "O", "O", "O", "O", "O", "O", "O", "O", "O", "O", "O", "Mo", "Mo", "Mo", "Mo", "Mo", "Mo", "O", "O", "O", "O", "O", "O", "O", "O", "O", "O", "O", "O", "Mo", "Mo", "Mo", "Mo", "Mo", "Mo", "O", "O", "O", "O", "O", "O", "O", "O", "O", "O", "O", "O", "Mo", "Mo", "Mo", "Mo", "Mo", "Mo", "O", "O", "O", "O", "O", "O", "Ir", "Ir", "Ir", "Ir", "Ir", "Ir", "Ir", "Ir", "Ir", "Ir", "Ir", "Ir", "Ir", "Ir", "Ir", "Ir", "Ir", "Ir", "Ir", "Ir", "Ir", "Ir", "Ir", "Ir", "Ir", "Ir", "Ir", "Ir", "Ir", "Ir", "Ir", "Ir", "Ir", "Ir", "Ir", "Ir", "Ir", "Ir", "Ir", "Ir", "Ir", "Ir", "Ir", "Ir", "Ir", "Ir", "Ir", "Ir", "Ir", "Ir", "Ir", "Ir"], "positions_angstrom": [[-3.515, 7.728, 5.5], [1.348, 2.103, 5.5], [-3.515, 2.103, 5.5], [-3.781, 10.54, 5.5], [1.083, 4.915, 5.5], [-3.781, 4.915, 5.5], [-2.582, 9.349, 6.249], [2.281, 3.724, 6.249], [-2.582, 3.724, 6.249], [-4.713, 6.536, 6.249], [0.151, 0.911, 6.249], [0.151, 6.536, 6.249], [-1.074, 8.073, 6.699], [-5.938, 8.073, 6.699], [-1.074, 2.448, 6.699], [-6.222, 5.261, 6.699], [3.506, 5.261, 6.699], [-1.358, 5.261, 6.699], [-3.494, 8.911, 7.858], [1.37, 3.286, 7.858], [-3.494, 3.286, 7.858], [-3.802, 6.098, 7.859], [-8.666, 6.098, 7.859], [1.062, 6.098, 7.859], [-7.222, 4.856, 8.401], [2.506, 4.856, 8.401], [-2.358, 4.856, 8.401], [-0.074, 7.669, 8.402], [-4.938, 7.669, 8.402], [-0.074, 2.043, 8.402], [-5.816, 3.716, 9.159], [-5.816, 9.342, 9.159], [-0.953, 3.716, 9.159], [-1.479, 6.529, 9.159], [-6.343, 6.529, 9.159], [-1.479, 0.904, 9.159], [-8.224, 4.896, 10.217], [1.507, 4.882, 10.221], [-3.414, 4.843, 10.205], [-3.941, 7.718, 10.204], [0.962, 2.076, 10.203], [0.92, 7.676, 10.22], [-2.527, 6.535, 10.978], [-7.291, 6.607, 11.008], [2.406, 6.596, 11.014], [-4.8, 9.459, 11.022], [0.033, 3.778, 10.998], [-4.876, 3.732, 11.018], [-5.915, 5.32, 11.557], [3.889, 5.427, 11.516], [-1.046, 5.36, 11.508], [-1.467, 8.136, 11.537], [-6.217, 8.202, 11.564], [-1.412, 2.571, 11.506], [-3.546, 6.073, 12.59], [-8.286, 6.19, 12.618], [1.46, 6.114, 12.678], [-3.882, 8.991, 12.698], [1.012, 3.319, 12.648], [-3.875, 3.27, 12.624], [-2.482, 7.683, 13.209], [-7.248, 7.838, 13.227], [-2.412, 2.161, 13.246], [-4.947, 4.89, 13.334], [-4.868, 10.704, 13.311], [-0.031, 4.951, 13.227], [-0.984, 6.58, 13.814], [-5.972, 6.445, 13.883], [-0.77, 1.238, 13.817], [-6.387, 3.618, 13.847], [-6.359, 9.597, 13.779], [-1.535, 3.862, 13.818], [-1.803, 3.974, 15.857], [1.876, 6.998, 15.835], [0.8, 4.42, 15.837], [-3.378, 6.091, 15.78], [-4.391, 3.593, 15.878], [-0.741, 6.565, 15.856], [-5.974, 5.772, 15.849], [-2.152, 8.829, 15.785], [-7.481, 7.873, 15.907], [-8.602, 5.219, 15.836], [-4.75, 8.281, 15.965], [-10.091, 7.342, 15.822], [-6.369, 10.338, 15.772], [-0.599, 4.996, 18.041], [-1.74, 2.36, 18.036], [2.025, 5.398, 18.056], [-2.108, 7.164, 18.026], [-3.204, 4.526, 18.061], [0.493, 7.548, 18.064], [-4.713, 6.687, 18.083], [-5.818, 4.152, 18.059], [-6.226, 8.857, 18.095], [-7.356, 6.277, 18.081], [-3.569, 9.317, 18.067], [-8.874, 8.416, 18.062], [-9.972, 5.817, 18.045], [0.599, 5.995, 20.248], [-0.524, 3.399, 20.248], [-1.646, 0.803, 20.248], [-0.898, 8.159, 20.248], [-2.02, 5.563, 20.248], [-3.142, 2.966, 20.248], [-3.517, 7.726, 20.248], [-4.639, 5.13, 20.248], [-5.013, 9.89, 20.248], [-6.136, 7.294, 20.248], [-7.258, 4.697, 20.248], [-7.632, 9.457, 20.248], [-8.754, 6.861, 20.248], [-1.895, 3.976, 22.462], [1.846, 7.005, 22.462], [0.724, 4.409, 22.462], [-3.392, 6.14, 22.462], [-4.514, 3.543, 22.462], [-0.773, 6.572, 22.462], [-6.011, 5.707, 22.462], [-2.27, 8.736, 22.462], [-7.507, 7.87, 22.462], [-8.63, 5.274, 22.462], [-4.888, 8.303, 22.462], [-10.126, 7.438, 22.462], [-6.385, 10.467, 22.462]]}, "structure_relaxed_by_DFT": {"cell_angstrom": [[4.864, 5.625, 0.0], [-9.727, 5.625, 0.0], [0.0, 0.0, 27.962]], "elements": ["O", "O", "O", "O", "O", "O", "Mo", "Mo", "Mo", "Mo", "Mo", "Mo", "O", "O", "O", "O", "O", "O", "O", "O", "O", "O", "O", "O", "Mo", "Mo", "Mo", "Mo", "Mo", "Mo", "O", "O", "O", "O", "O", "O", "O", "O", "O", "O", "O", "O", "Mo", "Mo", "Mo", "Mo", "Mo", "Mo", "O", "O", "O", "O", "O", "O", "O", "O", "O", "O", "O", "O", "Mo", "Mo", "Mo", "Mo", "Mo", "Mo", "O", "O", "O", "O", "O", "O", "Ir", "Ir", "Ir", "Ir", "Ir", "Ir", "Ir", "Ir", "Ir", "Ir", "Ir", "Ir", "Ir", "Ir", "Ir", "Ir", "Ir", "Ir", "Ir", "Ir", "Ir", "Ir", "Ir", "Ir", "Ir", "Ir", "Ir", "Ir", "Ir", "Ir", "Ir", "Ir", "Ir", "Ir", "Ir", "Ir", "Ir", "Ir", "Ir", "Ir", "Ir", "Ir", "Ir", "Ir", "Ir", "Ir", "Ir", "Ir", "Ir", "Ir", "Ir", "Ir"], "positions_angstrom": [[-3.515, 7.728, 5.5], [1.348, 2.103, 5.5], [-3.515, 2.103, 5.5], [-3.781, 10.54, 5.5], [1.083, 4.915, 5.5], [-3.781, 4.915, 5.5], [-2.582, 9.349, 6.249], [2.281, 3.724, 6.249], [-2.582, 3.724, 6.249], [-4.713, 6.536, 6.249], [0.151, 0.911, 6.249], [0.151, 6.536, 6.249], [-1.074, 8.073, 6.699], [-5.938, 8.073, 6.699], [-1.074, 2.448, 6.699], [-6.222, 5.261, 6.699], [3.506, 5.261, 6.699], [-1.358, 5.261, 6.699], [-3.494, 8.911, 7.858], [1.37, 3.286, 7.858], [-3.494, 3.286, 7.858], [-3.802, 6.098, 7.859], [-8.666, 6.098, 7.859], [1.062, 6.098, 7.859], [-7.222, 4.856, 8.401], [2.506, 4.856, 8.401], [-2.358, 4.856, 8.401], [-0.074, 7.669, 8.402], [-4.938, 7.669, 8.402], [-0.074, 2.043, 8.402], [-5.816, 3.716, 9.159], [-5.816, 9.342, 9.159], [-0.953, 3.716, 9.159], [-1.479, 6.529, 9.159], [-6.343, 6.529, 9.159], [-1.479, 0.904, 9.159], [-8.221, 4.885, 10.211], [1.513, 4.863, 10.215], [-3.402, 4.836, 10.205], [-3.943, 7.698, 10.207], [0.958, 2.058, 10.203], [0.924, 7.662, 10.214], [-2.516, 6.53, 10.973], [-7.293, 6.598, 10.99], [2.401, 6.574, 10.993], [-4.803, 9.432, 11.002], [0.032, 3.757, 10.985], [-4.864, 3.719, 11.002], [-5.921, 5.315, 11.528], [3.898, 5.412, 11.497], [-1.039, 5.351, 11.485], [-1.454, 8.133, 11.513], [-6.23, 8.191, 11.542], [-1.416, 2.561, 11.479], [-3.547, 6.071, 12.592], [-8.282, 6.191, 12.616], [1.442, 6.095, 12.654], [-3.873, 8.98, 12.676], [1.034, 3.312, 12.629], [-3.873, 3.253, 12.637], [-2.465, 7.664, 13.164], [-7.25, 7.824, 13.23], [-2.407, 2.109, 13.195], [-4.946, 4.861, 13.245], [-4.862, 10.673, 13.259], [-0.045, 4.911, 13.19], [-0.974, 6.568, 13.78], [-5.957, 6.431, 13.846], [-0.757, 1.234, 13.767], [-6.406, 3.622, 13.815], [-6.36, 9.624, 13.764], [-1.557, 3.842, 13.773], [-1.814, 3.985, 15.8], [1.86, 7.015, 15.798], [0.786, 4.456, 15.792], [-3.382, 6.095, 15.772], [-4.411, 3.61, 15.83], [-0.765, 6.574, 15.809], [-5.978, 5.8, 15.819], [-2.16, 8.861, 15.744], [-7.515, 7.882, 15.818], [-8.607, 5.25, 15.793], [-4.778, 8.286, 15.883], [-10.127, 7.341, 15.774], [-6.383, 10.361, 15.759], [-0.624, 5.008, 17.989], [-1.767, 2.383, 17.982], [2.001, 5.431, 17.999], [-2.135, 7.182, 17.972], [-3.233, 4.557, 18.001], [0.464, 7.571, 17.999], [-4.742, 6.721, 18.03], [-5.853, 4.157, 18.001], [-6.251, 8.875, 18.03], [-7.377, 6.302, 18.02], [-3.61, 9.335, 17.997], [-8.899, 8.436, 17.992], [-9.994, 5.843, 17.993], [0.571, 6.017, 20.194], [-0.552, 3.421, 20.194], [-1.674, 0.824, 20.194], [-0.926, 8.18, 20.194], [-2.048, 5.584, 20.194], [-3.171, 2.988, 20.194], [-3.545, 7.748, 20.194], [-4.667, 5.151, 20.194], [-5.041, 9.911, 20.194], [-6.164, 7.315, 20.194], [-7.286, 4.719, 20.194], [-7.66, 9.478, 20.194], [-8.783, 6.882, 20.194], [-1.924, 3.998, 22.408], [1.818, 7.026, 22.408], [0.695, 4.43, 22.408], [-3.42, 6.161, 22.408], [-4.542, 3.565, 22.408], [-0.801, 6.594, 22.408], [-6.039, 5.728, 22.408], [-2.298, 8.757, 22.408], [-7.536, 7.892, 22.408], [-8.658, 5.296, 22.408], [-4.917, 8.325, 22.408], [-10.154, 7.459, 22.408], [-6.413, 10.488, 22.408]]}, "notes_on_the_results": {"warnings": ["By PET-MAD's energies of known phases, these two would react, by 0.10 eV an atom. This is their contact before any new phase has grown."]}, "run_times": ["search of a film's placings with PET-MAD (124 atoms): 85 s on 16 vCPUs (AMD EPYC).", "r²SCAN+rVV10 relaxation of a slab, 5 runs (52 to 124 atoms): 29 to 932 s each on 16 vCPUs (Intel Xeon)."]}